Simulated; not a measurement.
{"series": "Exchange of hydroxide, oxide or water for NCS⁻, and a proton, to give M(IV) with 1 × thiocyanate, at a net charge of 0", "what_changes": "the element M", "about": "These values are gathered from the members' own records, and the series may have further members that aren't given here. A pair of members is compared in the methods that have both. The methods disagree on it if two put it in opposite orders, each by more than any stated margin, and it's otherwise too close to tell if one is within that margin. Signs are counted likewise. A percentage is null where the mean size is within the margin. Agreement between methods doesn't show that they're right.", "quantities": [{"quantity": "log₁₀ K of exchange, with 12 outer waters", "methods_and_checks": ["Single points in def2-TZVPD and SMD water, with any CCSD(T) in a local approximation (DLPNO) and near its basis limit, on B3LYP-D4's structures and vibrations of the lowest forms that a learned potential proposed, at 25 °C. Any CCSD(T) has ωB97M-V's outer waters. All methods share their arrangements, which scatter by about 6 kJ/mol a solute, so small differences between members may be chance. We found too few measured constants of this sort to check it. As a rough guide, this is the check of our binding constants. Against 553 binding constants that were measured, or follow from measured constants, ωB97M-V's values with 12 outer waters were 2.5 powers of ten off on average (50% of their mean size), with a mean error of +1.8."], "members": [{"member": "Zr", "note": "[Zr(OH)₄(H₂O)₂] + NCS⁻ + H⁺ ⇌ [Zr(NCS)(OH)₃(H₂O)₂] + H₂O.", "ωB97M-V": 5.1, "PBE0-D3(BJ)": 4.7, "r²SCAN-D4": 3.3, "CCSD(T)": 5.2}, {"member": "Hf", "note": "[Hf(OH)₄(H₂O)₂] + NCS⁻ + H⁺ ⇌ [Hf(NCS)(OH)₃(H₂O)₂] + H₂O.", "ωB97M-V": 6.3, "PBE0-D3(BJ)": 6.7, "r²SCAN-D4": 5.7, "CCSD(T)": 6.3}], "agreement": {"margin": 0.5, "all methods": {"on_each_member's_sign": {"agree": 2, "disagree": 0}, "on_each_pair's_order": {"agree": 1, "disagree": 0}}, "PBE0-D3(BJ) against ωB97M-V": {"on_each_member's_sign": {"agree": 2, "disagree": 0}, "on_each_pair's_order": {"agree": 1, "disagree": 0}, "mean_difference": 0.0, "mean_absolute_difference_as_percent_of_the_mean_size": 7.0, "mean_absolute_difference_in_changes_between_members_as_percent_of_their_mean_size": 66.7}, "r²SCAN-D4 against ωB97M-V": {"on_each_member's_sign": {"agree": 2, "disagree": 0}, "on_each_pair's_order": {"agree": 1, "disagree": 0}, "mean_difference": -1.2, "mean_absolute_difference_as_percent_of_the_mean_size": 21.1, "mean_absolute_difference_in_changes_between_members_as_percent_of_their_mean_size": 100.0}, "CCSD(T) against ωB97M-V": {"on_each_member's_sign": {"agree": 2, "disagree": 0}, "on_each_pair's_order": {"agree": 1, "disagree": 0}, "mean_difference": 0.05, "mean_absolute_difference_as_percent_of_the_mean_size": 0.9, "mean_absolute_difference_in_changes_between_members_as_percent_of_their_mean_size": 8.3}}}, {"quantity": "log₁₀ K of exchange, with no outer waters", "methods_and_checks": ["Single points in def2-TZVPD and SMD water, with any CCSD(T) in a local approximation (DLPNO) and near its basis limit, on B3LYP-D4's structures and vibrations of the lowest forms that a learned potential proposed, at 25 °C. Each species' form was chosen by ωB97M-V, allowing for outer waters, and so needn't be its lowest without them, or in another method. We found too few measured constants of this sort to check it. As a rough guide, this is the check of our binding constants. Against 553 binding constants that were measured, or follow from measured constants, ωB97M-V's values with no outer waters were 9.3 powers of ten off on average (185% of their mean size), with a mean error of +9.3."], "members": [{"member": "Zr", "note": "[Zr(OH)₄(H₂O)₂] + NCS⁻ + H⁺ ⇌ [Zr(NCS)(OH)₃(H₂O)₂] + H₂O.", "ωB97M-V": 7.6, "PBE0-D3(BJ)": 11.7, "r²SCAN-D4": 10.5, "LC-ωPBE-D3(BJ)": 11.1, "CCSD(T)": 9.4}, {"member": "Hf", "note": "[Hf(OH)₄(H₂O)₂] + NCS⁻ + H⁺ ⇌ [Hf(NCS)(OH)₃(H₂O)₂] + H₂O.", "ωB97M-V": 8.0, "PBE0-D3(BJ)": 11.9, "r²SCAN-D4": 10.6, "LC-ωPBE-D3(BJ)": 11.3, "CCSD(T)": 9.6}], "agreement": {"margin": 0.5, "all methods": {"on_each_member's_sign": {"agree": 2, "disagree": 0}, "on_each_pair's_order": {"agree": 0, "disagree": 0, "too_close_to_tell": 1}}, "PBE0-D3(BJ) against ωB97M-V": {"on_each_member's_sign": {"agree": 2, "disagree": 0}, "on_each_pair's_order": {"agree": 0, "disagree": 0, "too_close_to_tell": 1}, "mean_difference": 4.0, "mean_absolute_difference_as_percent_of_the_mean_size": 51.3, "mean_absolute_difference_in_changes_between_members_as_percent_of_their_mean_size": null}, "r²SCAN-D4 against ωB97M-V": {"on_each_member's_sign": {"agree": 2, "disagree": 0}, "on_each_pair's_order": {"agree": 0, "disagree": 0, "too_close_to_tell": 1}, "mean_difference": 2.75, "mean_absolute_difference_as_percent_of_the_mean_size": 35.3, "mean_absolute_difference_in_changes_between_members_as_percent_of_their_mean_size": null}, "LC-ωPBE-D3(BJ) against ωB97M-V": {"on_each_member's_sign": {"agree": 2, "disagree": 0}, "on_each_pair's_order": {"agree": 0, "disagree": 0, "too_close_to_tell": 1}, "mean_difference": 3.4, "mean_absolute_difference_as_percent_of_the_mean_size": 43.6, "mean_absolute_difference_in_changes_between_members_as_percent_of_their_mean_size": null}, "CCSD(T) against ωB97M-V": {"on_each_member's_sign": {"agree": 2, "disagree": 0}, "on_each_pair's_order": {"agree": 0, "disagree": 0, "too_close_to_tell": 1}, "mean_difference": 1.7, "mean_absolute_difference_as_percent_of_the_mean_size": 21.8, "mean_absolute_difference_in_changes_between_members_as_percent_of_their_mean_size": null}}}, {"quantity": "the product's shortest bond from the centre to that ligand, in Å", "methods_and_checks": ["B3LYP-D4 in C-PCM water, with no outer waters. Each species' form was chosen by ωB97M-V, allowing for outer waters, and so needn't be its lowest without them, or in another method."], "members": [{"member": "Zr", "note": "In [Zr(NCS)(OH)₃(H₂O)₂].", "B3LYP-D4": 2.227}, {"member": "Hf", "note": "In [Hf(NCS)(OH)₃(H₂O)₂].", "B3LYP-D4": 2.219}]}]}